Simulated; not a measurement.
{"formula": "CuInF6", "space_group": "R-3", "property": "lattice thermal conductivity", "of": {"temperature_K": 600}, "method": {"name": "the phonons' Boltzmann equation with three-phonon, four-phonon and isotope scattering but none by spins, and wave-like tunnelling between branches, on forces from r²SCAN", "program": "The DFT code, phono3py 4.13 and FourPhonon 1.3, with our own scripts for the force constants", "known_error": "In our test of r²SCAN near 300 K on 7 crystals with such strongly damped phonons, it was typically a factor of 1.4 from the measured value, and mostly too low. None of those was a metal or a magnet, or held hydrogen."}, "notes": ["The crystal is taken as perfectly ordered, and any mixing of its elements on one kind of site, as in a solid solution, would usually lower the conductivity, and greatly if their masses differ widely.", "The conductivity is a mean over directions, for the perfect lattice as it is at 0 K, whether or not that survives to this temperature.", "The force constants were fitted to the forces in 84 randomly displaced supercells, with Born charges found by perturbation theory with PBEsol+U, on the crystal as relaxed in that, with a U of 7 eV on Cu.", "The forces are those of the antiferromagnetic state that was calculated, at 0 K. Heat that the spins carry is left out, and so is their scattering of phonons. That scattering would lower the lattice's part, above all where the spins are disordered. In our test at 300 K, MnF₂, MnO and MnTe, and NiO and Fe₂O₃ with a U, came out at 0.7 to 1.4 times their measured conductivities, but Cr₂O₃ at 3.4 times.", "The strongest bonds set the cubic forces' share, which says little of a loosely held atom.", "The carriers' medians are weighted by the heat that each mode carries, and that of the free path needn't be the product of the other two. These medians follow whichever modes still carry the heat, so more scattering can raise them.", "Branches are counted from the lowest at each wavevector.", "The phonons' mesh has 1,089 wavevectors, and a listed mode's share of the heat is that of all its equivalent wavevectors together. The modes nearest Γ also stand for the longer waves that the mesh misses, so their shares, and those of the lowest frequencies, depend on the mesh. The four-phonon rates are sampled at random, so the lifetime and share of a mode that is scattered mostly that way can be far off.", "Tunnelling between branches is in the conductivity, and is left out of the shares of the heat and of the medians.", "The heat capacity and the diffusivity too are the vibrations' alone.", "Wavevectors q are in the reciprocal axes of the conventional cell.", "The remaining notes are on the crystal's structure and ground state.", "r²SCAN can choose the wrong magnetic order, or give one to a crystal that really has none."], "caution": "Some of these results are doubtful; see the notes after them.", "values": {"conductivity_W_per_m_K": 3.5, "conductivity_by_axis_W_per_m_K": {"a": 3.1, "b": 3.1, "c": 4.3}, "isotopically_pure_conductivity_W_per_m_K": 3.5, "conductivity_in_100_nm_grains_W_per_m_K": 2.8, "conductivity_by_axis_within_one_100_nm_grain_W_per_m_K": {"a": 2.5, "b": 2.5, "c": 3.4}, "frequency_below_which_heat_is_carried_in_100_nm_grains_cm-1": {"50%": 60, "90%": 172}, "percent_of_heat_by_the_lowest_three_branches_in_100_nm_grains": 84, "lattice_thermal_diffusivity_mm2_per_s": 1.1, "isochoric_heat_capacity_MJ_per_m3_K": 3.16, "heat_carriers": {"median_free_path_nm": 16, "median_speed_km_per_s": 3.2, "median_lifetime_ps": 5.2, "percent_of_heat_capacity_that_carries_half_the_heat": 0.99}, "frequency_below_which_heat_is_carried_cm-1": {"50%": 51, "90%": 150}, "percent_of_heat_by_frequency_cm-1": {"0 to 50": 49, "50 to 100": 37, "100 to 150": 4, "150 to 200": 3, "200 to 250": 1, "250 to 300": 1, "300 to 350": 1, "over 350": 4}, "percent_of_heat_by_branch": {"1": 35, "2": 36, "3": 17, "4": 1, "5": 1, "6": 2, "7 to 24": 9}, "modes_that_carry_the_most_heat": [{"branch": 2, "at": "q = (1/11, 0, 0)", "equivalent_wavevectors": 6, "frequency_cm-1": 21, "speed_km_per_s": 4.5, "lifetime_ps": 30, "percent_of_heat": 7.4}, {"branch": 1, "at": "q = (1/11, 0, 0)", "equivalent_wavevectors": 6, "frequency_cm-1": 17, "speed_km_per_s": 3.8, "lifetime_ps": 30, "percent_of_heat": 5.2}, {"branch": 3, "at": "q = (1/11, 0, 0)", "equivalent_wavevectors": 6, "frequency_cm-1": 29, "speed_km_per_s": 5.0, "lifetime_ps": 12, "percent_of_heat": 3.8}, {"branch": 2, "at": "q = (0, 1/11, 1/3)", "equivalent_wavevectors": 6, "frequency_cm-1": 26, "speed_km_per_s": 3.6, "lifetime_ps": 21, "percent_of_heat": 3.4}, {"branch": 3, "at": "q = (0, 0, 1/3)", "equivalent_wavevectors": 2, "frequency_cm-1": 37, "speed_km_per_s": 4.5, "lifetime_ps": 15, "percent_of_heat": 1.6}, {"branch": 1, "at": "q = (0, 1/11, 1/3)", "equivalent_wavevectors": 6, "frequency_cm-1": 22, "speed_km_per_s": 2.5, "lifetime_ps": 21, "percent_of_heat": 1.6}, {"branch": 1, "at": "q = (1/11, 0, 1/3)", "equivalent_wavevectors": 6, "frequency_cm-1": 21, "speed_km_per_s": 2.0, "lifetime_ps": 28, "percent_of_heat": 1.4}, {"branch": 3, "at": "q = (1/11, 0, 1/3)", "equivalent_wavevectors": 6, "frequency_cm-1": 48, "speed_km_per_s": 4.6, "lifetime_ps": 5.2, "percent_of_heat": 1.3}], "heat_capacity_weighted_anharmonic_linewidth_percent_of_frequency": 5.7, "cubic_forces_at_classical_thermal_displacements_percent_of_harmonic": 29, "four_phonon_percent_of_heat_carrying_phonons_scattering": 16, "tunnelling_percent_of_conductivity": 12}, "structure": {"cell": {"a": 5.01, "c": 13.77}, "sites": [["Cu", "3a", 0, 0, 0], ["In", "3b", 0, 0, 0.5], ["F", "18f", 0.0216, 0.3663, 0.7462]], "relaxed_in": "r²SCAN", "starting_structure": "a calculated one, made by putting other elements into a structure from the Materials Project or the Crystallography Open Database and relaxing it with the learned potential PET-OMat"}, "ground_state": {"method": "r²SCAN", "program": "dft", "energy_above_hull_meV_per_atom": 9, "magnetic_order": "antiferromagnetic"}, "notes_on_the_results": {"notes": ["The conductivity would be 18% higher without four-phonon scattering, and unchanged in the relaxation-time approximation.", "Our own correction for the longest sound waves, which phono3py's mesh samples poorly, gives 11% of the conductivity.", "The grains' walls are taken to scatter every phonon. The conductivity in grains includes 0.43 W/(m K) of tunnelling, which was calculated again with the walls' scattering added to the modes' widths. The values by axis within one grain include tunnelling.", "Tunnelling isn't calculated again for the mean values without four-phonon scattering and with one isotope of each element, but is held at 0.43 W/(m K).", "By the fitted force constants, the lowest optical mode at Γ is 144 cm⁻¹, with 100% of its kinetic energy on F; and the lowest mode of the waves that double the cell, at q = (0, 1/2, 1), is 63 cm⁻¹, moving the atoms mostly perpendicular to c, with 46% of its kinetic energy on In, 31% on F and 23% on Cu. A mode can be low because its atoms are heavy, so these shares needn't show which atom is held most loosely.", "At 600 K its phonons are strongly damped. Heat then also shifts their frequencies, which is left out, and can change the value by a third or more.", "A separate calculation of its harmonic spectrum, by frozen waves, found no imaginary mode at its own wavevectors.", "The remaining notes are on the crystal's structure and ground state.", "Without a U, the gap in r²SCAN of a compound with moments on an open d shell can be several times too narrow."]}, "run_times": {"this_property": ["Drawing of randomly displaced supercells: 2 s on 4 vCPUs (Intel Xeon).", "r²SCAN single point, 88 runs (spin-polarised): from 10 s (48 atoms, 2×2×2 k-mesh) to 43 s (80 atoms, 2×2×2 k-mesh) on 16 vCPUs, summing to 28 min.", "PBEsol+U single point (16 atoms, 49 k-points, spin-polarised): 9 s on 4 vCPUs (AMD EPYC).", "PBEsol+U single point (16 atoms, 242 k-points, spin-polarised): 9 s on 16 vCPUs (AMD EPYC).", "PBEsol+U relaxation (16 atoms, 49 k-points, spin-polarised, 7 steps): 10 s on 16 vCPUs (AMD EPYC).", "PBEsol+U single point with band energies, 2 runs (16 atoms, 242 k-points, spin-polarised): 9 s (bands at 14 k-points) and 12 s (bands at 48 k-points) on 16 vCPUs (AMD EPYC).", "PBEsol+U DFPT permittivity and Born charges with their ground state (16 atoms, 81 k-points, further k-points of its own for the field's response, spin-polarised): 26 s on 16 vCPUs (AMD EPYC).", "phono3py and FourPhonon, phonon Boltzmann transport with three-phonon scattering and randomly sampled four-phonon processes, after a fit of force constants to given forces (8 atoms, 1,089 three-phonon q-points): 4.5 min on 16 vCPUs (AMD EPYC).", "Together these used 9.0 vCPU-hours."]}}